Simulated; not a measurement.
{"formula": "MgAsSe3", "space_group": "R-3", "property": "relaxed structure and formation energy", "method": {"name": "r²SCAN+rVV10", "program": "dft", "known_error": "On layered crystals in our tests, it missed measured formation enthalpies by 0.08 eV per atom and volumes by 1.9% on average. Its competing phases and elements may have used one too. Put on one zero, their energies agreed within 0.13 meV per atom in nine of ten, but about one magnetic run in fifty ended in another state."}, "notes": ["The hull is built from a list of measured and predicted phases of these elements, in the same method. Most of those were relaxed by a learned potential and then loosely by DFT, which in a few left the potential's cell as it was.", "The formation energy is relative to hcp Mg, grey As and trigonal Se.", "Our list of phases has no other structure of this formula, so none was compared.", "The gap in r²SCAN+rVV10 is typically 20 to 30% too narrow, by our tests."], "values": {"formation_energy_eV_per_atom": -0.612, "energy_above_hull_meV_per_atom": 53, "cohesive_energy_eV_per_atom": 3.21, "band_gap_eV": 1.75, "gap_is_direct": false, "least_direct_gap_eV": 1.78, "density_g_per_cm3": 4.49, "volume_Å3_per_atom": 24.84, "magnetic_order": "none", "dimensions_of_bonding": 2, "is_polar": false, "nearest_neighbours_Å": {"As–Se": 2.31, "Mg–Se": 2.76}, "neighbours": {"Mg": "6 Se at 2.76 Å [MgSe₆ octahedron, angles 83 to 98°]", "As": "3 Se at 2.31 Å and 1 As at 2.42 Å", "Se": "1 As at 2.31 Å and 2 Mg at 2.76 Å"}, "shortest_distances_of_other_pairs_Å": {"Mg–Mg": 3.75}, "lowest_mixture_of_other_formulas": [{"formula": "As2Se3", "space_group": "P2_1/c", "share_of_atoms": 0.5, "formation_energy_eV_per_atom": -0.137, "structure_is_from": "the Materials Project"}, {"formula": "MgSe2", "space_group": "Pa-3", "share_of_atoms": 0.3, "formation_energy_eV_per_atom": -1.004, "structure_is_from": "the Materials Project"}, {"formula": "MgSe", "space_group": "Fm-3m", "share_of_atoms": 0.2, "formation_energy_eV_per_atom": -1.473, "structure_is_from": "the Materials Project"}], "energy_above_that_mixture_meV_per_atom": 53}, "structure": {"cell": {"a": 6.5, "c": 20.369}, "sites": [["Mg", "6c", 0, 0, 0.1672], ["As", "6c", 0, 0, 0.4405], ["Se", "18f", 0.0018, 0.3468, 0.5861]], "relaxed_in": "r²SCAN+rVV10", "before_relaxation": {"source": "a calculated one from the Alexandria database", "space_group": "R-3", "cell": {"a": 6.57, "c": 23.077}, "sites": [["Mg", "6c", 0, 0, 0.1669], ["As", "6c", 0, 0, 0.4467], ["Se", "18f", 0.0009, 0.3476, 0.5771]]}}, "notes_on_the_results": {"notes": ["DFT reaches this structure both by itself and after a learned potential has taken the relaxation's first steps. No distortion of lower symmetry was looked for, except any that an order of spins or orbitals brings, so the crystal may be unstable against one.", "Through its 6 Se, Mg shares edges with 3 Mg, and corners with 6 As. Through its 3 Se, As shares corners with 6 Mg.", "The strongest bonds, judged by their lengths, form layers, and the shortest contact between those is Se–Se at 3.91 Å.", "No moments survive from a start with parallel spins.", "The band gap is indirect, from the zone-boundary point k = (0, 0.5, 1) to a point near k = (0.68, −0.34, 0.35). The least direct gap lies at a point near k = (0.68, −0.34, 0.35). Here k is in the reciprocal axes of the conventional cell."]}, "run_times": {"relaxation_and_ground_state": ["The learned potential PET-MAD, first guess at the structure, which DFT may not use (10 atoms): 15 s on 4 vCPUs (AMD EPYC).", "r²SCAN+rVV10 single point, 2 runs (10 atoms, spin-polarised): 13 s (36 k-points) and 15 s (50 k-points) on 4 vCPUs (AMD EPYC).", "r²SCAN+rVV10 relaxation, 2 runs (10 atoms): 10 s (50 k-points, 7 steps) and 10 s (196 k-points, 2 steps) on 16 vCPUs (AMD EPYC).", "r²SCAN+rVV10 relaxation, 2 runs (10 atoms, 25 k-points): 6 s (2 steps) and 14 s (7 steps) on 4 vCPUs (AMD EPYC).", "r²SCAN+rVV10 single point with band energies, 3 runs (10 atoms, 50 k-points): from 8 s (bands at 59 k-points) to 14 s (bands at 65 k-points) on 16 vCPUs (AMD EPYC), summing to 32 s.", "Together these used 18 vCPU-minutes."]}}